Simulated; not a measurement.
{"formula": "WSe2", "space_group": "P6_3/mmc", "property": "point defect", "of": {"defect": "Fe on W's site"}, "method": {"name": "r²SCAN+rVV10 supercell at one k-point, searched from several starting structures in PBEsol, corrected for its size, and set against HSE06's band edges, with the energies of the states that are stable or nearly so from a larger supercell of 114 atoms", "program": "VASP 6.6.1, with our DFT code for the band edges and the permittivity, and pydefect 0.10.1 for the correction", "known_error": "Twenty-nine levels of Ti to Cu, nearly all in tetrahedral semiconductors, were 0.2 eV from measured ones on average, but both in gaps of over 3.5 eV were 0.8 too high; formation energies were 0.5 eV off for Schottky and Frenkel pairs, nearly all in halides, and a like calculation of neutral oxygen vacancies was 0.8 eV off; those tests had no larger supercell. This method failed a later check on 3d metals on a host atom's site, though it would have passed without the cases in Ge. It missed 8 of 35 measured levels, and we allowed at most a fifth. With each missed one put at a band edge, it was off by 19% of the gap on average, and a guess of mid-gap by 23%. That leaves out 10 more, which it hadn't been run for. Of the 19 in hosts other than Ge it missed 1, and was off by 10%, against that guess's 24%."}, "notes": ["Charges from +2 to −4 were calculated, in a supercell of 54 atoms whose images lie 9.9 Å apart. There, at one mean-value k-point, away from Γ, VASP relaxed 45 defect structures with PBEsol, and then, with r²SCAN+rVV10, the best at each charge that the defect held. A relaxation stops, often at its first step in the second functional, once it is predicted to gain under 4 meV more in the first or 8 meV in the second, and that gain is counted. One that runs out of steps may have up to 50 meV left. The size correction (after Kumagai and Oba) uses a static permittivity of 6.4 to 14.6 by axis.", "The remaining notes are on the crystal's structure and ground state.", "The gap in r²SCAN+rVV10 is typically 20 to 30% too narrow, by our tests."], "caution": "Some of these results are doubtful; see the notes after them.", "structure": {"cell": {"a": 3.3, "c": 13.149}, "sites": [["W", "2c", "1/3", "2/3", 0.25], ["Se", "4f", "1/3", "2/3", 0.6233]], "relaxed_in": "r²SCAN+rVV10", "starting_structure": "a measured one from the Crystallography Open Database"}, "values": {"host_band_gap_eV": 1.5, "stable_charges": [1, 0, -1, -2, -3], "transition_levels": [{"charges": "+1/0", "above_valence_band_eV": 0.32, "below_conduction_band_eV": 1.18}, {"charges": "0/-1", "above_valence_band_eV": 0.81, "below_conduction_band_eV": 0.69}, {"charges": "-1/-2", "above_valence_band_eV": 1.19, "below_conduction_band_eV": 0.31}, {"charges": "-2/-3", "above_valence_band_eV": 1.5, "below_conduction_band_eV": 0.0}], "formation_energy_with_fermi_level_at_valence_band_top_eV": {"+2": 1.75, "+1": 1.52, "0": 1.84, "-1": 2.65, "-2": 3.84, "-3": 5.34, "-4": 7.36}, "formation_energy_with_fermi_level_in_mid_gap_eV": 1.84, "growth_for_these_energies": {"favours_the_defect": "most", "chemical_potentials_from_elements_at_0_K_eV": {"Fe": -0.67, "W": -1.49}, "in_equilibrium_with": ["solid FeSe₂ from the Materials Project"]}, "unpaired_electrons": {"+1": 1, "0": null, "-1": 3, "-2": 4, "-3": 5}, "capture_of_a_carrier": {"charge_before": -1, "captures": "hole", "zero_phonon_line_eV": 0.81, "relaxation_energy_eV": 0.02, "mean_phonon_energy_meV": null, "huang_rhys_factor": null, "classical_barrier_to_nonradiative_capture_eV": null, "emission_peak_if_radiative_eV": 0.79, "emission_width_at_300_K_eV": 0.07}}, "ground_state": {"method": "r²SCAN+rVV10", "program": "our DFT code", "energy_above_hull_meV_per_atom": 0, "magnetic_order": "none"}, "notes_on_the_results": {"notes": ["Aligned by the mean electrostatic potential, HSE06's valence-band top lies 0.18 eV below r²SCAN+rVV10's, and its conduction-band bottom 0.20 eV above r²SCAN+rVV10's, whose gap is 1.12 eV with the supercell's settings. These values leave out spin–orbit coupling, which narrows the ground state's gap by 0.08 eV. Unless it is said below, a deep level stays put while those edges move, so its depth changes by that edge's shift.", "With r²SCAN+rVV10, VASP also relaxed the states that are stable or nearly so in a larger supercell, of 114 atoms whose images lie 14.4 Å apart, and corrected them likewise. That changed their energies by +0.14 eV at +2, +0.13 eV at +1, +0.10 eV at 0, +0.02 eV at −1, +0.06 eV at −2, +0.03 eV at −3 and +0.42 eV at −4. The results include those changes, while the structures, the relaxation that follows a capture and any other state's energy are the first cell's. Counting from the valence-band top, the first cell alone gave (+1/0) at 0.35 eV; (0/−1) at 0.89 eV; (−1/−2) at 1.15 eV. A still larger cell might move the formation energy by up to as much again, either way.", "At a charge of −2, with four unpaired electrons and 72% of the atoms' spin on one Fe, it has 6 Se at 2.40 to 2.54 Å, where W had 6 Se at 2.53 Å. At a charge of −3, with five unpaired electrons and 73% of the atoms' spin on one Fe, it has 6 Se at 2.49 to 2.55 Å, where W had 6 Se at 2.53 Å. At a charge of −1, with three unpaired electrons and 62% of the atoms' spin on one Fe, it has 6 Se at 2.42 Å, where W had 6 Se at 2.53 Å. At a charge of 0, with two unpaired electrons and 58% of the atoms' spin on one Fe, it has 6 Se at 2.42 Å, where W had 6 Se at 2.53 Å. At a charge of +1, with one unpaired electron and 58% of the atoms' spin on one Fe, it has 6 Se at 2.40 to 2.44 Å, where W had 6 Se at 2.53 Å.", "At a charge of −1 the defect can capture a hole from the valence-band top, which frees 0.81 eV. The atoms then move, by 1.9 amu^½ Å in mass-weighted distance, and give 0.02 eV to phonons, so the emission peaks at 0.79 eV. They relax too little within the cell for the phonons' energy to be told from noise, but by a classical estimate the band is 0.07 eV wide at half its height at 300 K. As it came, that energy is 26 meV, for a Huang–Rhys factor of 0.8, which is only for information. The two states' parabolas cross 7.9 eV up, which is the classical barrier to capture without light. Any error in HSE06's gap passes into these energies. This isn't the light of a transition within Fe's own d or f shells, which wasn't calculated. With so little relaxation the barrier can't be told from noise either. In our tests in GaN, this method's emission peaks were 0.15 to 0.9 eV too low.", "Where Fe has a partly filled d or f shell, its levels are less sure, since r²SCAN misplaces such a shell. The spin isn't settled, since in the first supercell, with no unpaired electrons the charge of 0 lies only about 0.09 eV higher than with two. That near the conduction-band bottom, and at so high a charge, (−2/−3) may not lie in the gap at all, given the error of the correction for the cell's size.", "At a charge of −4, where it isn't stable, the last carriers may be the band's own, which only so small a cell holds near the defect. The level (−2/−3) lies inside r²SCAN's own conduction band, and would leave the gap if it moved with that edge to HSE06's. Only the nearest neighbours are listed, so longer bonds may be left out.", "This defect has settled charges or levels only in r²SCAN+rVV10, so no other functional confirms them. The defect wasn't calculated in DD-RSH-CAM.", "Across a series of dopants on W's site in this crystal, r²SCAN+rVV10, HSE06 and DD-RSH-CAM mostly agree on the trend of the levels that all three give as values. Among 15 dopants, 109 pairs of those levels have the same charges and lie at least 5% of the gap apart in some functional, and all three put 108 of these pairs in the same order. That leaves out any level that one of them doesn't settle, on which they may agree less. On whether a dopant can turn positive, negative, both or neither anywhere in the gap, they agree for 13 of the 15 whose stable charges all three give."]}, "run_times": {"this_property": ["Our DFT code, r²SCAN single point, 2 runs (6 atoms): 4 s (363 k-points) and 6 s (98 k-points) on 4 vCPUs.", "Our DFT code, r²SCAN single point with band energies, 3 runs (6 atoms): from 4 s (98 k-points, bands at 27 k-points) to 15 s (243 k-points, bands at 4 k-points) on 4 vCPUs, summing to 28 s.", "Our DFT code, HSE06 single point with band energies (6 atoms, 128 k-points, bands at 3 k-points): 21 s on 16 vCPUs (AMD EPYC).", "Our DFT code, r²SCAN DFPT Γ-point phonons, permittivity and Born charges with their ground state (6 atoms, 128 k-points, further k-points of its own for the field's response): 44 s on 4 vCPUs (AMD EPYC 9R45).", "pydefect, finite-size charge corrections, 54 runs: 2 to 4 s each on 4 vCPUs, summing to 2.0 min.", "Its runs, timed or not, include those on the perfect crystal, and any on an element, but not those behind its hull of competing phases."]}}